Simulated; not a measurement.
{"formula": "Ag4Zn5Al2", "space_group": "P2/m", "property": "plasma frequency and Fermi velocity", "method": {"name": "r²SCAN", "program": "The DFT code and BoltzTraP2 26.3.1", "known_error": "In our tests on 28 metals, its plasma frequencies missed the measured ones by 13% in the median and were mostly too high, most of all in the magnets Fe and FeSn, at 1.7 and 2.6 times the measured."}, "notes": ["BoltzTraP2 interpolated the bands from 2261 irreducible k-points. The sums over the Fermi surface are at 300 K, without spin–orbit coupling. The plasma frequency is Drude's, unscreened. All electrons are taken to have one mean free path λ, which isn't calculated. Correlations that make electrons heavier are left out."], "structure": {"cell": {"a": 7.518, "b": 2.756, "c": 8.678, "beta": 90.32}, "sites": [["Ag", "2m", 0.2614, 0, 0.8671], ["Ag", "2m", 0.2613, 0, 0.3831], ["Zn", "1b", 0, 0.5, 0], ["Zn", "2n", 0.0461, 0.5, 0.653], ["Zn", "2n", 0.3736, 0.5, 0.1182], ["Al", "2n", 0.4104, 0.5, 0.6339]], "relaxed_in": "r²SCAN", "starting_structure": "a calculated one from the Alexandria database"}, "values": {"plasma_frequency_eV": 6.38, "rms_fermi_velocity_1e5_m_per_s": 10.3, "resistivity_times_mean_free_path_1e-16_ohm_m2": 13.5, "lowest_plasma_frequency_eV": 5.81, "highest_plasma_frequency_eV": 6.81, "resistivity_times_mean_free_path_along_best_axis_1e-16_ohm_m2": 12.5, "resistivity_times_mean_free_path_along_worst_axis_1e-16_ohm_m2": 14.3}, "ground_state": {"method": "r²SCAN", "program": "dft", "energy_above_hull_meV_per_atom": 94, "magnetic_order": "none"}, "notes_on_the_results": {"notes": ["The plasma frequency is 6.81 eV at 12° from the normal to the bc plane, 6.48 at 12° from c and 5.81 along b, with a root mean square of 6.38. On their own k-mesh, these sums have 0.24 states per eV and atom at the Fermi level.", "The resistivity times λ is 12.5 × 10⁻¹⁶ Ω m² along a, 13.9 along c and 14.3 along b, with a harmonic mean of 13.5."]}, "run_times": {"this_property": ["r²SCAN single point with band energies, 9 runs (11 atoms, 264 k-points): from 13 s (bands at 120 k-points) to 64 s (bands at 753 k-points) on 16 vCPUs (Intel Xeon), summing to 4.4 min.", "BoltzTraP2, band interpolation and Boltzmann transport, 4 runs (11 atoms, 5 bands): from 13 s (120 irreducible k-points) to 49 s (2,261 irreducible k-points) on 4 vCPUs (AMD EPYC), summing to 89 s.", "Together these used 76 vCPU-minutes."]}}